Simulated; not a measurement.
{"formula": "Sr2Fe2(PO4)3F2", "space_group": "P-1", "property": "band gap", "method": {"name": "HSE06, without phonons or spin–orbit coupling", "program": "dft", "known_error": "In our tests on 44 magnetic insulators of 3d metals, HSE06 missed the measured gap, mostly an edge of absorption, by 0.7 eV on average, and was usually too wide."}, "notes": ["Whether the gap is direct is judged in the zone of the magnetic cell, which is twice as large as the crystal's primitive cell and folds its bands.", "HSE06 can hold up moments and open a false gap in a compound that is really a metal, as many with one d electron or a mixed valence are.", "The remaining notes are on the crystal's structure and ground state.", "r²SCAN+U can choose the wrong magnetic order, or give one to a crystal that really has none."], "values": {"band_gap_eV": 0.73, "gap_type": "indirect, but nearly direct", "least_direct_gap_eV": 0.75, "sizes_of_the_largest_moments_within_atomic_spheres_μB": {"Fe": 4.01, "O": 0.14}}, "structure": {"cell": {"a": 7.953, "b": 8.552, "c": 8.958, "alpha": 101.69, "beta": 114.37, "gamma": 90.38}, "sites": [["Sr", "2i", 0.1133, 0.3019, 0.4216], ["Sr", "2i", 0.2969, 0.7985, 0.4252], ["Fe", "2i", 0.1852, 0.426, 0.8345], ["Fe", "2i", 0.3329, 0.0766, 0.1647], ["P", "2i", 0.049, 0.7456, -0.0011], ["P", "2i", 0.2686, 0.0439, 0.7597], ["P", "2i", 0.4768, 0.4361, 0.2307], ["O", "2i", 0.0093, 0.6488, 0.1077], ["O", "2i", 0.1466, 0.8992, 0.6292], ["O", "2i", 0.1256, 0.2049, 0.1352], ["O", "2i", 0.1433, 0.6551, 0.8943], ["O", "2i", 0.1738, 0.8908, 0.1342], ["O", "2i", 0.1892, 0.1988, 0.7096], ["O", "2i", 0.2916, 0.0393, 0.936], ["O", "2i", 0.3239, 0.4843, 0.7076], ["O", "2i", 0.3792, 0.4098, 0.0398], ["O", "2i", 0.3768, 0.5311, 0.3236], ["O", "2i", 0.4629, 0.0501, 0.7546], ["O", "2i", 0.4932, 0.7346, 0.7277], ["F", "2i", 0.0421, 0.5835, 0.3933], ["F", "2i", 0.3481, 0.1057, 0.4158]], "relaxed_in": "r²SCAN+U (U = 2.5 eV on Fe)", "starting_structure": "a calculated one from the Materials Project"}, "ground_state": {"method": "r²SCAN+U", "program": "dft", "energy_above_hull_meV_per_atom": 35, "band_gap_eV": 0.18, "magnetic_order": "antiferromagnetic"}, "run_times": {"this_property": ["HSE06 single point with band energies, 3 runs (84 atoms, 4 k-points, spin-polarised): from 94 s (bands at 3 k-points) to 3.4 min (bands at 7 k-points) on 32 vCPUs (AMD EPYC), summing to 6.8 min.", "PBEsol+U single point, 2 runs (84 atoms, 4 k-points, spin-polarised): 14 to 23 s each on 16 vCPUs (AMD EPYC).", "PBEsol+U search for the lowest filling of the orbitals (84 atoms, 4 k-points, spin-polarised, light settings): 70 s on 16 vCPUs (AMD EPYC).", "Together these used 4.1 vCPU-hours."]}}